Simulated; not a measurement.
{"formula": "CsPaOSe2", "space_group": "P2_1/m", "property": "relaxed structure and formation energy", "method": {"name": "r²SCAN+rVV10", "program": "dft", "known_error": "On compounds of Pa to Cm in our tests, with or without rVV10, it missed over 50 measured formation enthalpies by 0.07 to 0.08 eV per atom and 147 volumes by 2.2% on average. Its competing phases and elements may have used any of our builds. Put on one zero, their energies agreed within 0.13 meV per atom in nine of ten, but about one magnetic run in fifty ended in another state."}, "notes": ["A learned potential took the relaxation's first steps, and DFT finished it. No distortion of lower symmetry was looked for, except any that an order of spins or orbitals brings, so the crystal may be unstable against one.", "The values with spin–orbit coupling rest on a further run, with no atom moved. All the others leave it out. With Pa to Cm we haven't tested the coupling's effect on the formation energy against measurement, and it can differ much between functionals and between programs.", "The hull is built from a list of measured and predicted phases of these elements, in the same method. Most of those were relaxed by a learned potential and then loosely by DFT, which in a few left the potential's cell as it was.", "In our tests the cohesive energies of Th to Cm missed by up to 1 eV per atom.", "A label such as Se1 counts that element's sites, in the structure's order.", "Our list of phases has no other structure of this formula, so none was compared.", "Few compounds of Pa have been made, so a missing competing phase is likelier than usual.", "Protactinium has no stable isotope, so this crystal is radioactive.", "The gap in r²SCAN+rVV10 is typically 20 to 30% too narrow, by our tests.", "With spin–orbit coupling a gap in r²SCAN+rVV10 is usually too narrow, so it needn't be nearer the real one than the gap without."], "values": {"formation_energy_eV_per_atom": -2.206, "energy_above_hull_meV_per_atom": 36, "cohesive_energy_eV_per_atom": 5.38, "band_gap_eV": 2.24, "gap_is_direct": false, "least_direct_gap_eV": 2.25, "density_g_per_cm3": 5.62, "volume_Å3_per_atom": 31.81, "magnetic_order": "none", "formation_energy_with_spin_orbit_eV_per_atom": -2.216, "band_gap_with_spin_orbit_eV": 2.05, "least_direct_gap_with_spin_orbit_eV": 2.16, "dimensions_of_bonding": 3, "is_polar": false, "nearest_neighbours_Å": {"Pa–O": 1.85, "Pa–Se": 2.82, "Cs–O": 2.96}, "neighbours": {"Cs": "2 O at 2.96 Å (93° apart) and 5 Se (1 at 3.73, 2 at 3.74 and 2 at 3.76 Å) [1 more Se at 4.38 Å]", "Pa": "1 O at 1.85 Å and 5 Se (2 at 2.82, 1 at 2.90 and 2 at 2.93 Å) [PaOSe₅ octahedron, uneven bonds, angles 83 to 99°]", "O": "1 Pa at 1.85 Å and 2 Cs at 2.96 Å", "Se1": "2 Pa at 2.82 Å (99° apart) and 3 Cs (1 at 3.73 and 2 at 3.74 Å)", "Se2": "3 Pa (1 at 2.90 and 2 at 2.93 Å) and 2 Cs at 3.76 Å"}, "lowest_mixture_of_other_formulas": [{"formula": "Cs3PaSe4", "space_group": "Cmmm", "share_of_atoms": 0.4, "formation_energy_eV_per_atom": -1.547, "structure_is_from": "Alexandria"}, {"formula": "Pa2O4Se", "space_group": "R-3m", "share_of_atoms": 0.35, "formation_energy_eV_per_atom": -3.467, "structure_is_from": "Alexandria"}, {"formula": "CsPaSe3", "space_group": "Pm-3m", "share_of_atoms": 0.25, "formation_energy_eV_per_atom": -1.641, "structure_is_from": "OQMD"}], "energy_above_that_mixture_meV_per_atom": 36}, "structure": {"cell": {"a": 8.067, "b": 4.305, "c": 9.522, "beta": 105.86}, "sites": [["Cs", "2e", 0.1869, 0.25, 0.3128], ["Pa", "2e", 0.3119, 0.25, 0.8276], ["O", "2e", 0.073, 0.25, 0.7755], ["Se", "2e", 0.6607, 0.25, 0.3563], ["Se", "2e", 0.6803, 0.25, 0.9613]], "relaxed_in": "r²SCAN+rVV10", "before_relaxation": {"source": "a calculated one from the Alexandria database", "space_group": "P2_1/m", "cell": {"a": 8.368, "b": 4.34, "c": 9.774, "beta": 107.35}, "sites": [["Cs", "2e", 0.1884, 0.25, 0.3094], ["Pa", "2e", 0.3119, 0.25, 0.8278], ["O", "2e", 0.0763, 0.25, 0.7749], ["Se", "2e", 0.66, 0.25, 0.3502], ["Se", "2e", 0.6721, 0.25, 0.9645]]}}, "notes_on_the_results": {"notes": ["Through its 1 O and 5 Se, Pa shares edges with 4 Pa. That count leaves out Cs.", "The formation energy is relative to bcc Cs, tetragonal Pa, O₂ molecules and trigonal Se.", "No moments survive from a start with parallel spins.", "The band gap is indirect, from Γ to a point near k = (0.47, 0.13, 0.01). The least direct gap lies at the zone-boundary point k = (0.5, 0, 0). Here k is in the reciprocal axes of the conventional cell."]}, "run_times": {"relaxation_and_ground_state": ["The learned potential PET-MAD, first guess at the structure, which DFT may not use (10 atoms): 11 s on 4 vCPUs (AMD EPYC).", "r²SCAN+rVV10 single point, 2 runs (10 atoms): 17 s (24 k-points) and 24 s (32 k-points, spin-polarised) on 4 vCPUs (Intel Xeon).", "r²SCAN+rVV10 single point (10 atoms, 120 k-points): 6 s on 16 vCPUs (AMD EPYC).", "r²SCAN+rVV10 relaxation (10 atoms, 32 k-points, 8 steps): 12 s on 16 vCPUs (AMD EPYC).", "r²SCAN+rVV10 single point with band energies (10 atoms, 32 k-points, bands at 73 k-points): 10 s on 16 vCPUs (Intel Xeon).", "r²SCAN+rVV10 single point with band energies (10 atoms, 32 k-points, bands at 30 k-points): 35 s on 4 vCPUs (Intel Xeon).", "r²SCAN+rVV10+SOC single point with band energies, 2 runs (10 atoms, 24 k-points): 8 s (bands at 14 k-points) and 8 s (with a search for the band edges over many further k-points) on 16 vCPUs (AMD EPYC).", "Together these used 18 vCPU-minutes."]}}